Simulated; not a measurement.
{"formula": "BaAlF5", "space_group": "P2_12_12_1", "property": "Seebeck coefficient against doping and temperature", "of": {"carriers": "holes"}, "method": {"name": "Boltzmann equation at a constant relaxation time, on HSE06's bands with spin–orbit coupling, as our own script fitted them to its levels and r²SCAN's", "program": "The DFT code and BoltzTraP2 26.3.1"}, "notes": ["BoltzTraP2 interpolated the bands from 88 k-points that symmetry leaves distinct, and misses further points near the edges by about 1 meV.", "Each mass is that of one parabolic band with as many holes and the same conductivity or Seebeck coefficient.", "The values without an axis are for grains of all orientations side by side.", "While one sign of carrier conducts, the coefficient depends on how the relaxation time changes with energy, and not on its length. The second set of values has scattering in proportion to the density of states, which in doped crystals missed measurements by more, nearly always falling short, and sometimes had the wrong sign.", "Doping only moves the Fermi level in the static crystal's bands, which is crude at 10²¹ per cm³. Phonon drag and polarons are left out, and whether the crystal can be so doped or so heated isn't calculated.", "The remaining notes are on the crystal's structure and ground state.", "The gap of a halide in r²SCAN is typically 25 to 35% too narrow, by our tests."], "caution": "Some of these results are doubtful; see the notes after them.", "structure": {"cell": {"a": 4.873, "b": 5.625, "c": 13.695}, "sites": [["Ba", "4a", 0.2272, 0.1592, 0.3422], ["Al", "4a", 0.1787, 0.1492, 0.0841], ["F", "4a", 0.0269, 0.8444, 0.4988], ["F", "4a", 0.0495, 0.8999, 0.0197], ["F", "4a", 0.1074, 0.6492, 0.3318], ["F", "4a", 0.15, 0.0484, 0.667], ["F", "4a", 0.2008, 0.5954, 0.6483]], "relaxed_in": "r²SCAN", "starting_structure": "a measured one from the Crystallography Open Database"}, "values": {"net_doping_per_cm3": [1e+18, 1e+19, 1e+20, 1e+21], "seebeck_coefficient_microvolt_per_K": {"300 K": [784, 586, 388, 197], "600 K": [858, 659, 461, 264], "900 K": [893, 695, 497, 299]}, "seebeck_coefficient_with_scattering_by_density_of_states_microvolt_per_K": {"300 K": [725, 527, 330, 145], "600 K": [823, 625, 427, 234], "900 K": [873, 675, 476, 280]}, "seebeck_coefficient_by_axis_microvolt_per_K": {"a": {"300 K": [790, 591, 394, 204], "600 K": [861, 663, 465, 267], "900 K": [889, 690, 492, 293]}, "b": {"300 K": [783, 584, 386, 191], "600 K": [859, 660, 462, 266], "900 K": [913, 714, 516, 320]}, "c": {"300 K": [766, 568, 370, 178], "600 K": [838, 640, 442, 245], "900 K": [879, 681, 483, 286]}}, "conductivity_over_relaxation_time_1e18_per_ohm_m_s": {"300 K": [0.0019, 0.019, 0.19, 1.7], "600 K": [0.0012, 0.012, 0.12, 1.2], "900 K": [0.00093, 0.0093, 0.092, 0.89]}, "conductivity_over_relaxation_time_by_axis_1e18_per_ohm_m_s": {"a": {"300 K": [0.0035, 0.035, 0.34, 3.1], "600 K": [0.0023, 0.023, 0.23, 2.2], "900 K": [0.0017, 0.017, 0.17, 1.7]}, "b": {"300 K": [0.0014, 0.014, 0.14, 1.2], "600 K": [0.00086, 0.0086, 0.086, 0.81], "900 K": [0.00068, 0.0068, 0.068, 0.66]}, "c": {"300 K": [0.00094, 0.0094, 0.092, 0.8], "600 K": [0.00051, 0.0051, 0.051, 0.47], "900 K": [0.00035, 0.0035, 0.035, 0.34]}}, "fermi_level_below_the_valence_band_top_eV": {"300 K": [-0.18, -0.12, -0.06, 0.01], "600 K": [-0.42, -0.3, -0.18, -0.06], "900 K": [-0.67, -0.5, -0.32, -0.13]}, "conductivity_mass_in_electron_masses": {"300 K": [15, 15, 15, 16], "600 K": [23, 23, 23, 24], "900 K": [30, 30, 31, 32]}, "seebeck_mass_in_electron_masses": {"300 K": [9.5, 9.5, 9.5, 9.4], "600 K": [8.4, 8.4, 8.4, 8.2], "900 K": [7.4, 7.4, 7.4, 7.2]}, "highest_power_factor_over_relaxation_time_1e10_W_per_m_K2_s": {"300 K": 6.7, "600 K": 8.1, "900 K": 8.0}, "doping_at_that_power_factor_per_cm3": {"300 K": 1e+21, "600 K": 1e+21, "900 K": 1e+21}, "seebeck_coefficient_at_that_power_factor_microvolt_per_K": {"300 K": 197, "600 K": 264, "900 K": 299}, "gap_of_these_bands_eV": 10.01}, "ground_state": {"method": "r²SCAN", "program": "dft", "energy_above_hull_meV_per_atom": 0, "magnetic_order": "none"}, "notes_on_the_results": {"notes": ["The holes are so heavy that they may hop rather than move in bands, which the calculation assumes.", "The bands are r²SCAN's, corrected by a fit to HSE06's own levels at 36 k-points. Near the edges the fit misses a point that is left out of it by about 1 meV, on average.", "The bands have a gap of 10.01 eV, against a gap of 8.70 eV in r²SCAN with spin–orbit coupling.", "Within 0.3 eV of their top, the valence bands have maxima at Γ (one valley), at the zone-boundary point k = (0, 0, 0.5) (one valley, 0.01 eV lower), at Γ (one valley, 0.06 eV lower), at the zone-boundary point k = (0, 0, 0.5) (one valley, 0.08 eV lower) and further off at other points. Here k is in the reciprocal axes of the conventional cell. Near the valence band's top the fit misses one of HSE06's own levels by 34 meV, so a valley there may be only the fit's, and the holes' masses and coefficients may be well off. Valleys with a barrier of under 15 meV between them count as one.", "The highest power factor is sought among the dopings of 10¹⁷ to 10²¹ per cm³ that give the coefficient the carriers' own sign, and leave the Fermi level within 0.5 eV of the gap. At 300, 600 and 900 K it is still rising at one of those limits."], "on_the_method": {"known_error": "In our only tests with gaps over 1 eV in r²SCAN, on three oxides and TiCoSb, whose gaps reach 2.2 eV, it fell short of all 14 measured coefficients, typically by a third."}}, "run_times": {"this_property": ["r²SCAN+SOC single point with band energies, 4 runs (28 atoms, 24 k-points): from 38 s (bands at 6 k-points) to 83 s (bands at 38 k-points) on 16 vCPUs (AMD EPYC), summing to 4.3 min.", "Gaussian-process model of a hybrid's correction to the bands, 3 runs: 1 to 2 s each on 4 vCPUs (AMD EPYC), summing to 4 s.", "HSE06+SOC single point with band energies, 4 runs (28 atoms, 12 k-points, light settings): from 2.7 min (bands at 6 k-points) to 5.7 min (bands at 9 k-points) on 32 vCPUs (AMD EPYC), summing to 16 min.", "BoltzTraP2, band interpolation and Boltzmann transport (28 atoms, 60 bands, 88 irreducible k-points): 7 s on 4 vCPUs (AMD EPYC).", "BoltzTraP2, band interpolation and search for valleys (28 atoms, 60 bands, 88 irreducible k-points): 2 s on 4 vCPUs (AMD EPYC).", "Together these used 9.5 vCPU-hours."]}}